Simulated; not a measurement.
{"formula": "K2NaCdBr5", "space_group": "Cmc2_1", "property": "orbital make-up of the electronic states", "method": {"name": "r²SCAN+rVV10, with Löwdin's projections of the states", "program": "our DFT code", "known_error": "In our tests on 61 crystals, our DFT code and VASP agreed within 0.05 eV on a centre and 1 point on a share nine times in ten, but another choice of orbitals often changes a share by 10 to 60% of itself, and typically moves a centre by 0.1 eV, or by 0.3 for an early metal's d and 0.7 for a metal's p."}, "notes": ["Our DFT code projects the states on free atoms' orbitals, made orthogonal by Löwdin's method, and our own script averages over energy, so counts and shares are approximate.", "A shell's centre is the mean energy of the middle 80% of its filled states, over all its element's atoms, and its marks are the means around their 10% and 90% points. Its count includes its share of the bonds, so a formally empty shell has one too.", "In our tests against measurement (in arXiv:1505.05245 and arXiv:2007.11150), r²SCAN put the d states of Zn and Cd 1.6 to 3.2 eV too high.", "Energies are from the valence-band top, and states are counted down to −17 eV. A shell may have gaps between its marks, so its centre is a mean and needn't be a level. Weight in a distant band can pull a mark far out, and the centre too.", "The shares of the highest filled and the lowest empty state are means over any states that are degenerate with them. Those within 0.3 eV can differ, since a flatter band nearby can outweigh that state.", "These states are calculated without spin–orbit coupling, which would split Br 4p.", "The remaining notes are on the crystal's structure and ground state.", "The gap of a halide in r²SCAN+rVV10 is typically 25 to 35% too narrow, by our tests."], "caution": "Some of these results are doubtful; see the notes after them.", "values": {"filled_shells": {"K 3p": {"electrons_per_atom": 6.0, "centre_eV": -11.85, "lower_mark_eV": -12.0, "upper_mark_eV": -11.7}, "Cd 4d": {"electrons_per_atom": 10.0, "centre_eV": -7.29, "lower_mark_eV": -7.5, "upper_mark_eV": -7.2}, "Br 4p": {"electrons_per_atom": 5.7, "centre_eV": -1.14, "lower_mark_eV": -2.6, "upper_mark_eV": -0.2}}, "shares_within_0.3_eV_of_the_valence_band_top_percent": {"Br 4p": 98, "the rest": 1}, "shares_within_0.3_eV_of_the_conduction_band_bottom_percent": {"Br 4p": 22, "the rest": 78}, "shares_of_the_highest_filled_state_percent": {"Br 4p": 98, "Cd 4d": 1, "the rest": 1}, "shares_of_the_lowest_empty_state_percent": {"Br 4p": 18, "the rest": 82}}, "structure": {"cell": {"a": 4.333, "b": 18.285, "c": 13.771}, "sites": [["K", "4a", 0, 0.1129, 0], ["K", "4a", 0, 0.1502, 0.3797], ["Na", "4a", 0, 0.2133, 0.6694], ["Cd", "4a", 0, 0.4724, 0.2442], ["Br", "4a", 0, 0.0498, 0.6367], ["Br", "4a", 0, 0.2839, 0.0304], ["Br", "4a", 0, 0.3268, 0.3128], ["Br", "4a", 0, 0.3759, 0.6905], ["Br", "4a", 0, 0.4859, 0.9244]], "relaxed_in": "r²SCAN+rVV10", "starting_structure": "a calculated one from the Alexandria database"}, "ground_state": {"method": "r²SCAN+rVV10", "program": "our DFT code", "energy_above_hull_meV_per_atom": 26, "magnetic_order": "none"}, "notes_on_the_results": {"notes": ["The highest energy at which K 3p holds most of the states is −11.65 eV, and the next band begins 4.10 eV above that.", "The rest of the states lies in shells that aren't named, such as most elements' outer s, or in no orbital, as between the atoms. At the conduction-band bottom it is so large that the named shells are a poor description. Most metals' empty p shells aren't projected on, so their neighbours' counts and shares take in part of that weight."]}, "run_times": {"this_property": ["Our DFT code, r²SCAN+rVV10 single point with density of states (18 atoms, 108 k-points, 676-point k-mesh for the density of states): 3.3 min on 16 vCPUs (Intel Xeon)."]}}